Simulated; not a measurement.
{"formula": "MgZrN2", "space_group": "I4_1/amd", "property": "point defect", "of": {"defect": "Al on Mg's site"}, "method": {"name": "r²SCAN supercell at one k-point, searched from several starting structures in PBEsol, corrected for its size, and set against HSE06's band edges", "program": "VASP 6.6.1, with our DFT code for the band edges and the permittivity, and pydefect 0.10.1 for the correction", "known_error": "Twenty donors' levels were 0.15 eV from measured ones on average, but the seven deeper than 0.1 eV were 0.4 off and the worst 1.4; formation energies were 0.5 eV off for Schottky and Frenkel pairs, nearly all in halides, and a like calculation of neutral oxygen vacancies was 0.8 eV off."}, "notes": ["Charges from +1 to −1 were calculated, in a supercell of 80 atoms whose images lie 10.0 Å apart. There, at one mean-value k-point, away from Γ, VASP relaxed ten defect structures with PBEsol, and then, with r²SCAN, the best at each charge that the defect held. A relaxation stops, often at its first step in the second functional, once it is predicted to gain under 4 meV more in the first or 8 meV in the second, and that gain is counted. One that runs out of steps may have up to 50 meV left. The size correction (after Kumagai and Oba) uses a static permittivity of 42 to 56 by axis.", "Only the nearest neighbours are listed, so longer bonds may be left out."], "caution": "Some of these results are doubtful; see the notes after them.", "values": {"host_band_gap_eV": 1.6, "stable_charges": [1, 0], "transition_levels": [{"charges": "+1/0", "above_valence_band_eV": 1.59, "below_conduction_band_eV": 0.0, "kind": "shallow donor"}], "formation_energy_with_fermi_level_at_valence_band_top_eV": {"+1": -0.56, "0": 1.03}, "formation_energy_with_fermi_level_in_mid_gap_eV": 0.24, "growth_for_these_energies": {"favours_the_defect": "most", "chemical_potentials_from_elements_at_0_K_eV": {"Al": -0.86, "Mg": 0.0}, "in_equilibrium_with": ["solid AlN from the Materials Project", "solid MgZr₃N₄ from our own calculations"]}}, "structure": {"origin_choice": 2, "cell": {"a": 4.457, "c": 9.209}, "sites": [["Mg", "4a", 0, 0.75, 0.125], ["Zr", "4b", 0, 0.25, 0.375], ["N", "8e", 0, 0.25, 0.1347]], "relaxed_in": "r²SCAN", "starting_structure": "a calculated one from the Materials Project"}, "ground_state": {"method": "r²SCAN", "program": "our DFT code", "energy_above_hull_meV_per_atom": 0, "magnetic_order": "none"}, "notes_on_the_results": {"notes": ["Aligned by the mean electrostatic potential, HSE06's valence-band top lies 0.53 eV below r²SCAN's, and its conduction-band bottom 0.07 eV above r²SCAN's, whose gap is 1.00 eV with the supercell's settings. Unless it is said below, a deep level stays put while those edges move, so its depth changes by that edge's shift.", "The level (+1/0) is shallow: no deeper state of its electron was found by a search that began in PBEsol, and a hydrogen-like model with a calculated band mass of 0.29 free-electron masses binds it by under 0.01 eV.", "At a charge of +1, it has 6 N at 2.09 to 2.34 Å, where Mg had 6 N at 2.23 to 2.39 Å.", "At a charge of −1 the extra electrons spread widely from each of the search's usual starting structures that settled in PBEsol, whose conduction band lies too low. So four distorted starting structures were relaxed again at a k-point where that band lies 0.55 eV higher. None gave a settled structure with those electrons localised in the gap. A DX centre isn't ruled out.", "N₂ is taken as no richer than at 1000 K and 1 bar, and all else is at 0 K. With the Fermi level less than 0.56 eV above the valence-band top its energy is below zero, so it would form until it had pushed the Fermi level back.", "The remaining notes are on the crystal's structure and ground state.", "At its size, the gap in r²SCAN is typically 20 to 40% too narrow, by our tests, and can be under half the real one."]}, "run_times": {"this_property": ["Our DFT code, r²SCAN single point (8 atoms, 5×5×5 k-mesh): 2 s on 4 vCPUs (AMD EPYC 9R45).", "Our DFT code, HSE06 single point (8 atoms, 147 k-points): 9.7 min on 16 vCPUs (Intel Xeon).", "Our DFT code, r²SCAN single point with band energies (8 atoms, 245 k-points, bands at 4 k-points): 4 s on 4 vCPUs (Intel Xeon 6975P-C).", "Our DFT code, r²SCAN DFPT Γ-point phonons, permittivity and Born charges with their ground state (8 atoms, 245 k-points, 980-point k-mesh for the density and further k-points of its own for the field's response): 32 s on 16 vCPUs (Intel Xeon).", "pydefect, finite-size charge corrections, 9 runs: 2 s each on 4 vCPUs (AMD EPYC), summing to 18 s.", "Its runs, timed or not, include those on the perfect crystal, and any on an element, but not those behind its hull of competing phases."]}}